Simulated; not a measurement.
{"formula": "Rh3Sn", "space_group": "I4/mmm", "property": "magnetic moments under pressure", "method": {"name": "r²SCAN, from cells of slightly less and more volume with the shape and atoms relaxed, at 0 K", "program": "dft", "known_error": "In our tests of r²SCAN on three strongly magnetic metals, the net moment's fall with pressure was within 12% of the measured one in two of them, but three times too small in YFe₂, and in 29 crystals whose d ln m/d ln V was 1 or more, another meta-GGA found no magnetic order in half, and typically differed by a factor of two in the rest."}, "notes": ["The values leave out spin–orbit coupling.", "The remaining notes are on the crystal's structure and ground state.", "The magnetic orders were compared without spin–orbit coupling, which is strong on Rh, and can change which is lowest."], "caution": "The crystal's structure or ground state is in some doubt; see the notes after the results.", "structure": {"cell": {"a": 3.996, "c": 7.579}, "sites": [["Rh", "2a", 0, 0, 0], ["Rh", "4d", 0, 0.5, 0.25], ["Sn", "2b", 0, 0, 0.5]], "relaxed_in": "r²SCAN", "starting_structure": "a calculated one from the Materials Project"}, "values": {"log_moment_slope_with_log_volume": 2.27, "hydrostatic_bulk_modulus_GPa": 221}, "ground_state": {"method": "r²SCAN", "program": "dft", "energy_above_hull_meV_per_atom": 21, "magnetic_order": "ferromagnetic"}, "notes_on_the_results": {"notes": ["With 2% less and more volume (steps of 0.02 in ln V), and the shape and atoms relaxed, in the same magnetic order, the pressure changes by +4.65 and −4.19 GPa, which is a bulk modulus of 221 GPa. Each 1% of volume changes a by 0.36% and c by 0.29%.", "The integral of the spin density's size, which is 0.25 μB per atom, changes by −4.41% when squeezed and by +4.69% when stretched, so d ln m/d ln V is 2.27. The net moment changes by −0.033 and +0.035 μB per formula unit.", "The remaining notes are on the crystal's structure and ground state.", "The crystal lies 21 meV per atom above another structure of this formula, one from our own calculations in space group I4/mmm too but with its atoms arranged differently.", "DFT often gives a metal weak moments that the real one lacks, so this one's may not be real."]}, "run_times": {"this_property": ["r²SCAN relaxation in a fixed cell, 5 runs (4 atoms, 3,456 k-points, spin-polarised, 1 step): 10 to 15 s each on 16 vCPUs (Intel Xeon), summing to 66 s."]}}